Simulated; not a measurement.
{"formula": "LaMnN2", "space_group": "Pmmn", "property": "altermagnetism and spin splitting", "method": {"name": "r²SCAN", "program": "dft", "known_error": "Its classing of a given order agreed with a second analysis for all 137 antiferromagnets in our tests, so it is as sure as the calculated order and structure."}, "notes": ["These values belong to the calculated collinear order, which may well not be the real one, and another order would have others.", "In the calculated order, spins are opposed in half of the Mn–Mn pairs at 2.96 Å and in all at 3.55 Å. The real crystal's pattern can be another.", "The remaining notes are on the crystal's structure and ground state.", "r²SCAN can choose the wrong magnetic order, or give one to a crystal that really has none."], "caution": "The crystal's structure or ground state is in some doubt; see the notes after the results.", "values": {"is_altermagnet": false, "largest_spin_moment_within_a_sphere_μB": 2.93}, "structure": {"origin_choice": 2, "cell": {"a": 3.547, "b": 3.896, "c": 7.774}, "sites": [["La", "2a", 0.25, 0.25, 0.1693], ["Mn", "2a", 0.25, 0.25, 0.5868], ["N", "2a", 0.25, 0.25, 0.8485], ["N", "2b", 0.25, 0.75, 0.5649]], "relaxed_in": "r²SCAN", "starting_structure": "a calculated one, made by putting other elements into a structure from the Materials Project or the Crystallography Open Database and relaxing it with the learned potential PET-OMat"}, "ground_state": {"method": "r²SCAN", "program": "dft", "energy_above_hull_meV_per_atom": 0, "magnetic_order": "antiferromagnetic"}, "notes_on_the_results": {"notes": ["It isn't an altermagnet, since a translation takes one spin's atoms to the other's, which makes the two spins' bands the same at every k-point. None of the orders that were searched is one.", "The remaining notes are on the crystal's structure and ground state.", "Without a U, the gap in r²SCAN of a compound with moments on an open d shell can be several times too narrow."]}}